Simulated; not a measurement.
{"formula": "NaPrTe2", "space_group": "Fd-3m", "property": "band gap", "method": {"name": "HSE06, without phonons or spin–orbit coupling, but for the values that name the coupling", "program": "our DFT code", "known_error": "In our tests on six semiconductors with 4f electrons in the core, HSE06's gap was narrower than the measured one, mostly an edge of absorption, by 0.35 eV on average and by up to 0.6."}, "notes": ["Real 4f levels can lie within the gap, and absorb light below it.", "The remaining notes are on the crystal's structure and ground state.", "Pr is calculated as trivalent, with its 4f electrons held in the core, so their moment and levels are left out. Its PAW file is pslibrary's, regenerated with an added f projector that was set by agreement with VASP.", "The ground state's values with spin–orbit coupling are our DFT code's without it, plus the changes that VASP finds in r²SCAN, since our DFT code can't add it with our PAW files that hold 4f electrons in the core."], "caution": "The crystal's structure or ground state is in some doubt; see the notes after the results.", "values": {"band_gap_eV": 1.63, "gap_type": "direct", "valence_top_at": "Γ", "conduction_bottom_at": "Γ", "least_direct_gap_eV": 1.63, "band_gap_with_spin_orbit_eV": 1.34, "least_direct_gap_with_spin_orbit_eV": 1.34}, "structure": {"origin_choice": 2, "cell": {"a": 12.869}, "sites": [["Na", "16c", 0, 0, 0], ["Pr", "16d", 0.5, 0.5, 0.5], ["Te", "32e", 0.2516, 0.2516, 0.2516]], "relaxed_in": "r²SCAN+rVV10", "starting_structure": "a measured one from the Crystallography Open Database"}, "ground_state": {"method": "r²SCAN+rVV10", "program": "our DFT code", "energy_above_hull_meV_per_atom": 0, "band_gap_eV": 1.29, "band_gap_with_spin_orbit_eV": 1.0, "magnetic_order_without_4f_moments": "none"}, "notes_on_the_results": {"notes": ["The gap with spin–orbit coupling is HSE06's, less the 0.29 eV that the coupling takes from the gap in VASP's r²SCAN on this structure. That is only an estimate, and may be too wide, since VASP's band edges weren't searched for. The least direct gap with it is estimated in the same way. The coupling can't be added in our DFT code, since our PAW files with 4f electrons in the core are only scalar-relativistic.", "The remaining notes are on the crystal's structure and ground state.", "An estimate puts this formula's other structure higher. It rests on a stored DFT result in VASP's r²SCAN, shifted by a fit to the scale of our DFT code's r²SCAN+rVV10. Only the shift depends on a structure that a learned potential relaxed.", "The ground state's band edges weren't searched for again with spin–orbit coupling, so its gap with that may be too wide."]}, "run_times": {"this_property": ["Our DFT code, HSE06 single point with band energies (16 atoms, 3×3×3 k-mesh, bands at 1 k-point): 51 s on 16 vCPUs (AMD EPYC)."]}}